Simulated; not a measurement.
{"formula": "Y2Mn2B2C", "space_group": "C2/m", "property": "optical response and colour of a metal", "method": {"name": "r²SCAN", "program": "dft", "known_error": "In our tests on 21 metals, its reflectance near 633 nm missed the measured one by 4 percentage points in the median, but by 19 to 28 in copper, TiN and AuAl₂, and in an earlier test by 38 in VN."}, "notes": ["The spectrum is that of independent particles, without local fields or spin–orbit coupling. The free electrons' damping isn't calculated, but taken as 0.1 eV. The transitions between bands are smeared by 0.1 eV, and their lifetimes, which would smooth peaks and dips, are left out.", "A reflectance is a flat surface's at normal incidence, and the colour is that of its mirror reflection in daylight. They and ε are means over polarisations. The film is free-standing and has that mean ε, and the sunlight is AM1.5G. The sphere is far smaller than the wavelength, and a value for a range is a mean over photon energy.", "These are the figures of the magnetic order that is given, and can change much with that order. The plasma energy and colour can be far off if the moments are false.", "The lowest plasmon is taken as the first energy at which ε₁ rises through zero with an ε₂ under 2, or under 5 if that zero is sharp. The strongest peak of energy loss can lie far higher. Over 8 eV ε₁ often grazes zero, so the plasmon can be many eV wide, and another zero could have counted. Its energy hasn't been tested against measurement.", "The remaining notes are on the crystal's structure and ground state.", "r²SCAN can give a metal moments that are too large, or that the real one lacks, and can choose the wrong order."], "structure": {"cell": {"a": 10.304, "b": 3.555, "c": 6.445, "beta": 124.87}, "sites": [["Y", "4i", 0.4372, 0, 0.684], ["Mn", "4i", 0.2056, 0, 0.0897], ["B", "4i", 0.1857, 0, 0.7437], ["C", "2a", 0, 0, 0]], "relaxed_in": "r²SCAN", "starting_structure": "a calculated one from the Alexandria database"}, "values": {"unscreened_plasma_energy_of_free_electrons_eV": 2.82, "least_unscreened_plasma_energy_over_polarisations_eV": 2.1, "polarisation_of_plasmon_and_onset": "in the direction in which the crystal conducts best", "lowest_plasmon_eV": 15.93, "interband_onset_eV": null, "reflectance_percent": {"450 nm": 45, "550 nm": 45, "633 nm": 45, "650 nm": 45}, "permittivity_at_633_nm": {"ε1": 5.9, "ε2": 16}, "interband_ε2": {"0.5 eV": 31, "0.75 eV": 23, "1 eV": 20, "1.25 eV": 20, "1.5 eV": 18, "2 eV": 15, "3 eV": 13, "5 eV": 7.5}, "colour_CIELAB": {"L*": 73, "a*": -1, "b*": 0, "C*": 1}, "sunlight_absorbed_by_an_opaque_piece_percent": 52, "daylight_through_a_10_nm_film_percent": 28, "width_of_hyperbolic_range_eV": 0.0, "absorption_of_a_small_sphere_in_water_um2_per_um3": {"400 to 700 nm": 14, "700 to 1350 nm": 5.7}, "mean_interband_ε2_from_800_to_2500_nm": 22}, "ground_state": {"method": "r²SCAN", "program": "dft", "energy_above_hull_meV_per_atom": 67, "magnetic_order": "ferromagnetic"}, "notes_on_the_results": {"notes": ["The free electrons' plasma energy is 2.82 eV (3.2 along b, 3.0 nearly perpendicular to the bc plane and 2.1 at 4° from c). The plasmon is given for light polarised in the direction in which the crystal conducts best. That polarisation's ε₁ first rises through zero at 0.68 eV, but with an ε₂ of 30 that is too damped to count as a plasmon. The lowest zero that is sharp, or has little loss, is the plasmon at 15.93 eV.", "For light polarised in the direction in which the crystal conducts best, the ε₂ of the transitions between bands is already over 1 at 0.3 eV, the lowest energy that is looked at, so no onset is given. A clear window, in which it stays under 1 just above the plasmon, is looked for only where the plasmon lies under 5 eV.", "At 633 nm, by axis, ε is 2.8 + 16i nearly perpendicular to the bc plane, 6.4 + 12i at 9° from c and 8.6 + 19i along b. Depending on the polarisation, the reflectance runs from 37 to 49%, a contrast of 11 points by the unrounded values.", "The absorption of a small sphere of it in water has no strong, clear peak between 0.5 and 5 eV, but rises to 55 μm² per μm³ by 5 eV. The sphere's plasmon needs ε₁ near −3.5 and a small ε₂.", "From 4.51 eV to 8 eV, the highest that is looked at, ε₁ is negative for one polarisation and positive for another, and that is the widest of several such stretches. But to count as hyperbolic it has to be larger in size than ε₂ in both, and no such range is 0.05 eV wide. Within that stretch it comes nearest at 5.88 eV, where ε is −1.0 + 7.1i at 20° from a and 1.0 + 7.4i at 14° from c."]}, "run_times": {"this_property": ["r²SCAN single point with independent-particle optics (7 atoms, 980 k-points, 490-point k-mesh for the optics, 85 bands, k·p interpolation between the k-points, spin-polarised): 44 s on 16 vCPUs (AMD EPYC)."]}}